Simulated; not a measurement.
{"fragment": "CH3NHCHC", "formula": "C3H5N", "face": "Ni(111)", "about": "Part of a network of reactions for the thermal atomic layer deposition of Ni on itself. The slab was cut from the crystal at rev-vdW-DF2's lattice (a = 3.497 Å), and is 6.1 Å thick, with its lowest 50% of atoms held. It's a magnet in rev-vdW-DF2, with up to 0.7 μB on an atom, and the learned potentials that proposed its structures take no spin. In rev-vdW-DF2's tests of this slab with Cl, CO and an adatom, a finer k-mesh than the energies' moved an energy of adsorption by up to 0.01 eV (0.8%), a wider cell (where the site was the same) by 0.007 eV (0.4%), and more held layers by 0.01 eV (0.6%), where the percentages are of those energies' mean size. r²SCAN+rVV10 makes the clean slab a stronger magnet than rev-vdW-DF2 does (0.81 μB an atom against 0.65), and can stand apart on it: counted from CH₄ and H₂, it puts a C atom 0.48 eV higher, against at most 0.13 on the pure metals without spin.", "method": "Plane-wave PAW DFT. rev-vdW-DF2 made the structures and vibrations, from starts that learned potentials proposed, and r²SCAN+rVV10, optB88-vdW and RPBE are single points on those structures. optB88-vdW is close kin to rev-vdW-DF2, so their agreement shows little, and RPBE has no dispersion, so it binds large fragments too weakly. A star marks what is adsorbed. Each fragment is alone in its cell on a clean face, where a film that grows is crowded and rough. Energies are electronic, with no zero-point energy unless they say so. The slab is Ni64, with its lowest 32 atoms held, in a cell of 0.85 nm² by 22.5 Å, with a dipole correction. Its k-mesh is 2×2 shifted for structures and 3×3 shifted for energies, which are extrapolated from a Gaussian smearing of 0.2 eV. Each energy had a search for lower electronic states. rev-vdW-DF2's also tested for a magnet, and the other methods have spin only where it found one. Free molecules and solids were relaxed in rev-vdW-DF2 too, in cells and meshes of their own, and each method has one cutoff for them and the slab. Atoms count as bonded within 1.22 times the sum of their covalent radii plus 0.1 Å, and hollows of different stacking aren't told apart. Wavenumbers are with the slab held still, so by the reduced mass the stretch of a bond to one of its atoms is too low, by up to about half where that atom is much the lighter.", "search": "The learned potential PET-MAD relaxed 112 starts, which were made by docking it at random sites. It then tried 64 changes to the lowest. Another learned potential relaxed 144 more starts. DFT relaxed 5 of the proposed structures.", "known_errors": ["Against 9 binding energies of H, O and small molecules on Ru, Rh and Ir, derived from measurements, the mean absolute error was 0.33 eV (29% of the mean size) in rev-vdW-DF2, 0.49 (43%) in r²SCAN+rVV10, 0.33 (29%) in optB88-vdW and 0.29 (25%) in RPBE. In rev-vdW-DF2, all of them were too strong. RPBE's error is mostly that of NH₃ and two alkanes, which it binds too weakly or not at all. In rev-vdW-DF2, 7 differences between them of over 0.2 eV (0.61 on average) were 25% off, and 100% had the right sign. So rev-vdW-DF2 missed our pass mark (0.2 eV and 25%, with differences under 50% off and 85% right in sign). Trends between faces are barely tested. No measured case had a halogen, a precursor or a large ligand, or was on Mo or a compound.", "A random 75 early fragments were searched again, about three times as hard and from another seed. In rev-vdW-DF2 that found a state over 0.1 eV lower (3% of a mean formation energy) in 6 of them, by at most 0.8 eV. The larger ones among them had had about 50 to 65 starts on PET-MAD, where later ones have 112."], "formation_energy_eV": {"reaction": "3 CH4(g) + NH3(g) → CH3NHCHC* + 5 H2(g)", "rev-vdW-DF2": 2.87, "r²SCAN+rVV10": 3.23, "optB88-vdW": 2.89, "RPBE": 4.46, "range": "1.59 eV, 47% of their mean size (0.36 eV without RPBE)", "signs": "agree"}, "in_rev-vdW-DF2": {"bonded": "C to 3 Ni; C to 1 Ni; N to 1 Ni", "bonds_to_the_slab_Å": {"C1–Ni(s)": [1.84, 1.84, 1.91], "C2–Ni(s)": [2.06], "N4–Ni(s)": [2.05]}, "own_bonds_Å": {"C1–C2": 1.4, "C2–H3": 1.1, "C2–N4": 1.46, "N4–H5": 1.03, "N4–C6": 1.48, "C6–H7": 1.1, "C6–H8": 1.1, "C6–H9": 1.1}, "bader_charge_e": -0.4, "bader_charges_e": {"C1": -0.44, "C2": 0.18, "H3": 0.06, "N4": -0.97, "H5": 0.38, "C6": 0.3, "H7": 0.04, "H8": 0.03, "H9": 0.01}, "work_function_eV": {"clean": 5.33, "with_it": 4.18}, "d_band_centre_of_the_bonded_atoms_when_clean_eV": -1.46, "moment_of_the_cell_μB": {"clean": 41.45, "with_it": 39.89}, "largest_move_of_a_slab_atom_Å": 0.16, "wavenumbers_cm-1": "91 145 219 231 267 318 390 464 497 616 712 838 938 1053 1114 1134 1194 1343 1365 1400 1434 1441 2923 2995 3022 3039 3311", "poses_and_their_eV_above_it_on_the_structures_mesh": [["C to 3 Ni; C to 1 Ni; N to 1 Ni", 0.0], ["C to 3 Ni", 0.01], ["C to 3 Ni", 0.05], ["C to 3 Ni; C to 1 Ni; N to 1 Ni", 0.05]], "structure_Å": "C1 0.00 0.00 1.19; C2 0.42 -1.07 1.99; H3 -0.20 -1.57 2.74; N4 1.86 -1.28 2.14; H5 2.32 -0.40 2.40; C6 2.23 -2.37 3.06; H7 3.33 -2.47 3.07; H8 1.80 -3.31 2.70; H9 1.87 -2.16 4.08; Ni(s) 1.15 0.80 0.00; Ni(s) -0.11 -1.53 0.05; Ni(s) -1.34 0.71 0.14; Ni(s) 2.39 -1.45 0.16"}, "run_times": ["a search for a fragment's poses with the learned potential PET-MAD (73 atoms): 373 s on 16 vCPUs (Intel Xeon).", "relaxations with a learned potential, and not DFT (73 atoms): 24 s on one shared H100.", "rev-vdW-DF2 relaxation of a slab, 6 runs (64 to 73 atoms): 78 to 878 s each on 16 vCPUs (AMD EPYC, Intel Xeon).", "rev-vdW-DF2 single point on a slab, with a search for lower electronic states, 4 runs (64 to 73 atoms): 145 to 553 s each on 16 vCPUs (AMD EPYC, Intel Xeon).", "r²SCAN+rVV10 single point on a slab, with a search for lower electronic states, 2 runs (64 to 73 atoms): 550 to 948 s each on 16 vCPUs (Intel Xeon).", "optB88-vdW single point on a slab, with a search for lower electronic states, 2 runs (64 to 73 atoms): 158 to 348 s each on 16 vCPUs (AMD EPYC, Intel Xeon).", "RPBE single point on a slab, with a search for lower electronic states, 2 runs (64 to 73 atoms): 282 to 316 s each on 16 vCPUs (Intel Xeon).", "rev-vdW-DF2 force constants of an adsorbate by finite differences in the DFT code, 2 runs (73 atoms): 623 to 663 s each on 16 vCPUs (AMD EPYC)."]}